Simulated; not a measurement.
{"material": "amorphous Si₇₈P₁₂La₁₀ oxide", "nominal_atomic_percent": {"La": 3.32, "O": 66.78, "P": 3.99, "Si": 25.91}, "how_its_cells_were_made": "The learned potential PET-MAD-S 1.6 cooled 6 melts of about 100 atoms (starting temperature 3700 to 4500 K) at 81 to 98 K/ps, with its pressure corrected to DFT's, to 45% of their starting temperature, and then to 300 K in a few ps. VASP, in r²SCAN+rVV10 without spin, then relaxed each glass's atoms and volume at 0 K. Springs kept the hot anions from pairing. So fast a quench leaves more disorder than a real glass has, and the composition may really crystallise or unmix.", "cell": "Number 2 of 6. One cell's values scatter about the glass's.", "atoms_in_the_cell": {"La": 2, "O": 65, "P": 4, "Si": 26}, "structure": {"method": "A learned potential's quench, last relaxed in r²SCAN+rVV10 by our DFT code.", "cubic_cell_side_angstrom": 11.216, "positions_angstrom": {"La": [[1.44, 6.61, 7.61], [2.36, 4.48, 3.97]], "O": [[2.06, 2.28, 4.73], [8.98, 8.18, 8.38], [0.52, 7.3, 9.53], [6.76, 2.38, 9.4], [10.51, 10.87, 5.29], [0.84, 4.69, 5.98], [9.34, 1.98, 9.26], [0.7, 1.53, 1.32], [5.93, 0.7, 6.88], [4.51, 8.13, 2.5], [11.16, 3.79, 0.03], [7.78, 0.37, 2.75], [3.45, 0.68, 6.56], [0.19, 7.01, 0.89], [9.51, 4.88, 1.73], [3.89, 8.05, 9.48], [9.13, 9.43, 3.59], [9.69, 6.0, 10.55], [3.91, 4.05, 1.94], [2.53, 2.9, 0.16], [9.31, 4.55, 5.93], [9.34, 8.49, 5.96], [7.26, 6.08, 5.01], [7.01, 10.4, 4.86], [2.88, 5.81, 9.37], [10.92, 0.75, 7.6], [6.57, 8.66, 9.44], [9.73, 10.98, 1.19], [5.14, 3.99, 8.17], [10.58, 2.34, 5.66], [4.65, 10.33, 8.68], [5.13, 9.42, 0.17], [6.96, 9.06, 2.33], [3.12, 6.61, 4.37], [10.25, 10.85, 9.81], [7.91, 1.34, 0.26], [4.99, 5.65, 6.23], [2.85, 0.13, 1.77], [5.2, 10.7, 2.41], [1.83, 5.64, 2.01], [4.88, 6.25, 10.99], [0.81, 10.24, 0.45], [4.21, 3.16, 5.78], [1.77, 8.18, 2.31], [5.28, 7.96, 5.0], [8.49, 0.92, 6.31], [7.48, 10.0, 7.41], [10.79, 4.04, 3.8], [9.88, 8.66, 11.04], [4.8, 3.48, 10.77], [2.93, 9.21, 4.32], [2.6, 7.29, 0.22], [8.47, 3.81, 10.82], [0.29, 8.54, 4.49], [4.24, 1.22, 3.97], [6.79, 3.73, 6.05], [0.87, 10.56, 3.06], [0.7, 1.71, 9.88], [8.11, 3.9, 3.74], [6.7, 7.46, 7.15], [9.47, 2.28, 2.19], [4.6, 1.79, 1.29], [10.38, 6.52, 7.18], [4.34, 1.62, 8.86], [0.13, 8.79, 7.38]], "P": [[3.95, 3.12, 0.8], [3.66, 6.69, 10.32], [1.63, 6.96, 1.37], [10.08, 7.99, 7.26]], "Si": [[9.74, 4.63, 0.15], [8.12, 2.36, 10.24], [4.57, 0.46, 7.75], [5.07, 9.16, 9.78], [5.29, 4.08, 6.56], [7.41, 8.56, 8.08], [10.12, 0.92, 6.21], [1.49, 9.15, 3.59], [7.66, 10.1, 3.39], [10.15, 9.37, 4.83], [5.25, 2.87, 9.31], [3.42, 1.75, 5.3], [6.06, 6.82, 5.82], [1.26, 0.03, 1.64], [7.23, 11.13, 6.3], [10.46, 10.14, 0.01], [10.63, 1.03, 9.13], [10.67, 7.28, 10.66], [5.44, 9.24, 1.77], [8.73, 0.96, 1.6], [9.47, 3.75, 2.87], [0.93, 2.52, 0.05], [10.74, 3.93, 5.46], [4.19, 0.69, 2.45], [3.96, 7.92, 4.03], [7.88, 4.58, 5.2]]}}, "density": {"method": "The volume that VASP's r²SCAN+rVV10 gave after the learned potential's quench.", "known_error": "It was 4% from the measured density (root mean square) in 45 oxide glasses and dense films.", "g_per_cm3": 2.56}, "thermal_conductivity": {"method": "Calculated by the harmonic theory of Allen and Feldman, in r²SCAN+rVV10 without spin, by our plane-wave PAW DFT code. That relaxed the cell's atoms again at its volume, to 0.003 eV/Å, and found its force constants by perturbation theory, at 500 eV and Γ. They were interpolated to 4×4×4 wavevectors, with the long-ranged forces of the Born charges. A mode's diffusivity sums its couplings to the others by the heat flux, and we gave that sum's delta function a Gaussian's standard deviation of 1.5 meV, which is four spacings of the lower half of the modes. The modes have Bose–Einstein statistics, and the structure is frozen at every temperature. Anharmonicity, the long free paths of sound waves, any electrons' heat and a film's interfaces are left out.", "known_error": "It usually reads low, and it failed its check on films. For about 55 bulk oxide glasses at room temperature, it gave a median 0.8 of the measured value, and 0.65 to 1.1 for eight in ten. About a quarter of those were measured as diffusivities, which we multiplied by our own heat capacities. For 19 oxide and nitride films the median was 0.8 too, but that range was 0.5 to 1.6, and it predicted the changes between one laboratory's films no better than assuming none. In–Zn and In–Ga–Zn oxides read 0.45 to 0.75, and no oxide of Hf or Zr could be checked. Other temperatures are nearly unchecked, and the cold values can be much lower still, as Si₃N₄'s was at 100 K.", "cautions": ["Some of these results are doubtful; see the notes after them."], "at_300_k_w_per_m_k": 0.803, "along_x_y_and_z_at_300_k_w_per_m_k": [0.72, 0.721, 0.968], "by_temperature_w_per_m_k": {"100 K": 0.406, "150 K": 0.556, "200 K": 0.664, "250 K": 0.743, "300 K": 0.803, "400 K": 0.887, "500 K": 0.941, "600 K": 0.977}, "notes_on_the_results": {"cautions": ["In this cell, some interpolated modes away from Γ are imaginary, and are left out."]}}, "dielectric_response": {"method": "Perturbation theory in r²SCAN+rVV10 by our DFT code, on a shifted 2×2×2 mesh, with the ions' part from the harmonic modes at Γ. One soft mode can dominate that part in a cell.", "known_error": "These weren't themselves checked against measurements. In 356 oxide cells both constants were a median 2% above those of a method in VASP, whose static constant erred by about 25% against measured oxides. That one was 1.6 to 1.8 times too high for five of nine films with much La or Zr, and only 0.4 to 0.6 of the four highest measured constants, those of Nb₂O₅, SrTa₂O₆, LaLuO₃ and a bismuth borate.", "electronic_dielectric_constant": 2.29, "static_dielectric_constant": 4.77, "mean_born_charges_e": {"La": 3.78, "O": -1.63, "P": 3.44, "Si": 3.26}}, "run_times": ["r²SCAN+rVV10 relaxation, perturbation theory with a field and Allen–Feldman sums in our DFT code (97 atoms): 447 s on 16 vCPUs (AMD EPYC)."]}